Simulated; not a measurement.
{"formula": "Sm3Ga5O12", "space_group": "Ia-3d", "property": "electric field gradients and quadrupole couplings", "method": {"name": "r²SCAN", "program": "our DFT code", "known_error": "In our tests on 74 crystals, 83 quadrupole couplings of various elements lay typically 10% from the measured ones, and within 25% four times in five, though small ones can be far off."}, "notes": ["The gradients are for atoms at rest. Vzz is the tensor's principal value of largest size. A coupling is the size of eQVzz/h, for the isotope's tabulated quadrupole moment Q (Stone, IAEA, INDC(NDS)-0833, 2021). A site's number counts its element's sites in the structure's order.", "Any hyperfine field from the 4f moments of Sm is left out.", "The remaining notes are on the crystal's structure and ground state.", "Sm is calculated as trivalent, with its 4f electrons held in the core, so their moment and levels are left out. Its PAW file is pslibrary's, regenerated with an added f projector that was set by agreement with VASP.", "Sm's empty 4f level may really lie below the conduction band, and narrow the gap.", "The gap in r²SCAN is usually too narrow, unless a real 4f level lies inside it."], "values": {"sites": {"Sm": {"Vzz_1e21_V_per_m2": null}, "Ga1": {"Vzz_1e21_V_per_m2": -0.56, "asymmetry": 0.0, "Vzz_axis": "along ⟨111⟩", "isotope": "69Ga", "quadrupole_coupling_size_MHz": 2.31, "highest_NQR_line_MHz": 1.15}, "Ga2": {"Vzz_1e21_V_per_m2": -3.84, "asymmetry": 0.0, "Vzz_axis": "along ⟨100⟩", "isotope": "69Ga", "quadrupole_coupling_size_MHz": 15.9, "highest_NQR_line_MHz": 7.94}, "O": {"Vzz_1e21_V_per_m2": 6.51, "asymmetry": 0.61, "isotope": "17O", "quadrupole_coupling_size_MHz": 4.03, "highest_NQR_line_MHz": 1.14}}}, "structure": {"cell": {"a": 12.428}, "sites": [["Sm", "24c", 0.125, 0, 0.25], ["Ga", "16a", 0, 0, 0], ["Ga", "24d", 0.375, 0, 0.25], ["O", "96h", 0.0293, 0.0533, 0.6489]], "relaxed_in": "r²SCAN", "starting_structure": "a calculated one from the Materials Project"}, "ground_state": {"method": "r²SCAN", "program": "our DFT code", "energy_above_hull_meV_per_atom": 0, "magnetic_order_without_4f_moments": "none"}, "notes_on_the_results": {"notes": ["In 10²¹ V/m², Vzz comes out as −9.23 (asymmetry 0.57) at Sm. That isn't given as a value, since the 4f electrons are frozen as a round shell, which leaves out their own gradient.", "By Löwdin's projections, Ga1's p orbital along the axis of Vzz holds 0.45 electrons, and the two across it 0.43 each on average; Ga2's p orbital along the axis of Vzz holds 0.46 electrons, and the two across it 0.42 each on average. These counts move charge from anions to cations, so they compare only between sites with like neighbours, and to about 0.03 electron. In our tests an imbalance of under 0.2 electron followed the gradient poorly."]}, "run_times": {"this_property": ["Our DFT code, r²SCAN single point with electric field gradients (80 atoms, 4×4×4 k-mesh): 30 s on 16 vCPUs (Intel Xeon).", "Our DFT code, r²SCAN single point (80 atoms, 4×4×4 k-mesh): 42 s on 16 vCPUs (Intel Xeon).", "Together these used 19 vCPU-minutes."]}}